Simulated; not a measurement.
{"formula": "Rb3Na2HgF9", "space_group": "P-3m1", "property": "magnetic ground state among collinear orders", "method": {"name": "r²SCAN", "program": "dft", "known_error": "On oxides and halides that come out as metals without a U in our tests, it told rightly whether a magnet has a net moment or is an antiferromagnet in 25 of 44, and gave moments to 32 of 38 that have no magnetic order. Its competing phases and elements may have used any of our builds. Put on one zero, their energies agreed within 0.13 meV per atom in nine of ten, but about one magnetic run in fifty ended in another state."}, "notes": ["The moments are spins alone, and a site's is that within a sphere whose radius is about 0.4 of its atom's shortest bond.", "A label such as F1 counts that element's sites, in the structure's order.", "The values with spin–orbit coupling rest on a further run, with no atom moved and the spins started along c. All the others leave it out.", "Without a U, r²SCAN can turn an insulating oxide or halide with moments into a metal.", "r²SCAN can give a metal moments that are too large, or that the real one lacks, and can choose the wrong order."], "caution": "Some of these results are doubtful; see the notes after them.", "structure": {"cell": {"a": 6.177, "c": 7.638}, "sites": [["Rb", "1a", 0, 0, 0], ["Rb", "2d", "1/3", "2/3", 0.2847], ["Na", "2d", "1/3", "2/3", 0.8381], ["Hg", "1b", 0, 0, 0.5], ["F", "3e", 0.5, 0, 0], ["F", "6i", 0.1596, 0.8404, 0.6591]], "relaxed_in": "r²SCAN", "starting_structure": "a calculated one from the Alexandria database"}, "values": {"magnetic_order": "ferromagnetic", "kind_of_order_is_decided_in_this_method": true, "net_moment_μB_per_formula_unit": 2.0, "magnetisation_T": 0.092, "site_moments_μB": {"Hg": 0.52, "F1": 0.09, "F2": 0.21}, "spin_polarisation_at_fermi_level_percent": -99, "whole_band_gap_of_the_insulating_spin_eV": 4.81, "with_spin_orbit": {"sizes_of_spin_moments_μB": {"Hg": 0.52, "F": {"from": 0.09, "to": 0.2}}, "net_spin_moment_μB_per_formula_unit": 1.96}, "without_it_on_the_same_k_points": {"sizes_of_spin_moments_μB": {"Hg": 0.52, "F": {"from": 0.09, "to": 0.21}}, "net_spin_moment_μB_per_formula_unit": 2.0}, "list_of_orders": [{"order": "parallel spins", "energy_meV_per_magnetic_atom": 0}, {"order": "spins opposed in 2/3 of the Hg–Hg pairs at 6.18 Å and all at 7.64 Å", "energy_meV_per_magnetic_atom": 9.1}, {"order": "spins opposed in 2/3 of the Hg–Hg pairs at 6.18 Å and half at 7.64 Å", "energy_meV_per_magnetic_atom": 9.2}, {"order": "spins opposed in 2/3 of the Hg–Hg pairs at 6.18 Å and none at 7.64 Å", "energy_meV_per_magnetic_atom": 9.4}]}, "ground_state": {"method": "r²SCAN", "program": "dft", "energy_above_hull_meV_per_atom": 22}, "notes_on_the_results": {"notes": ["By their coarse meshes of k-points, the list's energies can be several meV off.", "The polarisation is averaged over about 0.1 eV, and is negative since it favours the minority spin.", "This is the lowest state found from eight collinear starts. The list's distances and energies, per Hg, are from rougher runs with fewer k-points, on the structure relaxed from parallel spins. With the two compared states relaxed and with the full k-points, the best other state (spins opposed in 2/3 of the pairs at 6.18 Å and none at 7.64 Å) lies 7.3 meV per Hg higher. The list leaves out further states, from +11.8 up.", "The Hg ions lie on a symmetry axis and, by a rough count from the net moment, may have their d level partly filled. Uniform strains that split it led to no clearly lower state, but no run started from a Jahn–Teller distortion that alternates from ion to ion. So r²SCAN could have missed a gap that needs such a distortion, or an order of the orbitals or charges.", "The ground state's Fermi level lies about 0.2 eV below a gap of about 4.4 eV, with 2 holes between them for every 15 atoms. It is a half-metal, with its gap in the majority spin."]}}